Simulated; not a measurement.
{"reaction": "Sn(SMe)4 → Sn(SMe)3 + SMe", "what": "Loss of SMe from tetrakis(methanethiolato)tin as a radical, in the gas", "ligands": {"SMe": "methanethiolato"}, "about": "Each species is calculated as one uncharged molecule in vacuum, in its lowest form found, whatever its form in a real solid, liquid or vapour. Molecules are chosen to fill series, and some have never been made.", "series": ["Loss of SMe from M(SMe)4 as a radical, in the gas", "Loss of X from SnX4 as a radical, in the gas", "Loss of SMe from Sn(SMe)Z3 as a radical, in the gas"], "method": {"program": "The DFT code, in Gaussian basis sets, with all electrons and scalar relativity (X2C).", "structures": "Shapes, conformers and spins were searched with the learned potential OrbMol-v2. The lowest few of each spin were then relaxed in PBE0-D3(BJ), which also gave the harmonic vibrations. That used x2c-TZVPPall on C and H, and the energies' basis on other atoms.", "energies": "Single points on those structures, each with a search for lower electronic states, in x2c-TZVPPall (quadruple zeta from K on) with added diffuse functions, and with no counterpoise correction. Open shells are unrestricted, and so is a singlet where that lowers it. Each species has the spin that is lowest in ωB97M-V, which is the main method. ωB97M(2) is a double hybrid.", "CCSD(T)": "On restricted Hartree–Fock orbitals, in x2c-TZVPPall, plus MP2's change on going to x2c-QZVPPall with added diffuse functions. Hf to Hg instead have cc-pwCVTZ-PP and cc-pwCVQZ-PP, with core potentials. The valence is correlated, with any shells just under it, and the rest is frozen. It isn't extrapolated to a complete basis.", "thermal_terms": "An ideal gas at 1 bar, of rigid rotors with PBE0-D3(BJ)'s unscaled harmonic vibrations. The entropy of modes under about 100 cm⁻¹ is damped by Grimme's formula. Only one conformer counts, so entropies and free energies of floppy molecules are rough. All the methods share these terms, and the spin–orbit shift.", "charges_and_bond_orders": "Intrinsic charges and spin populations come from the DFT code's own form of intrinsic atomic orbitals, and bond orders are Wiberg–Mayer indices in similar orbitals.", "spin_orbit_coupling": "Its shift is that of self-consistent two-component PBE0, in a triple-zeta basis with spin–orbit core potentials on heavy atoms. A light degenerate radical has its first-order lowering instead, and a free F, Cl or Br atom has its hydride's shift plus that lowering (an atom's from the DFT code's built-in PBE atom)."}, "check_against_measurements": "This reaction counts as unchecked, as the check had too few cases like it. On 36 measured main-group bond enthalpies (nearly all to H, halogens or alkyls, and none of them to Ga or In), ωB97M-V is off by a mean of 10 kJ/mol (3.1%), and passes the marks that were set beforehand.", "check_of_the_search": "Of 139 random reactions that were searched again, with 2.5 times the effort and other random starts, 0 of 263 species and 2 of 32 saddles came out over 4 kJ/mol lower. The largest fall in a barrier was 41 kJ/mol (13%). The reaction enthalpies moved by a mean of 0.1 kJ/mol (0.04%). That leaves out 1 whose repeat hadn't ended.", "products_less_reactants": {"enthalpy_at_298_K_kJ_per_mol": {"ωB97M-V": 273.7, "PBE0-D3(BJ)": 264.7, "r²SCAN-D4": 252.9, "ωB97M(2)": 280.3, "CCSD(T)": 274.6}, "agreement": "The 5 values agree on its sign. They span 27 kJ/mol, or 10% of ωB97M-V's.", "its_parts_kJ_per_mol": {"ωB97M-V electronic energy": 286.2, "spin–orbit shift": -2.4, "PBE0-D3(BJ) zero-point energy": -10.9, "heating to 298 K": 0.8}, "PBE0-D3(BJ)_entropy_at_298_K_J_per_mol_K": 185, "ωB97M-V_Gibbs_energy_at_1_bar_kJ_per_mol": {"298 K": 219, "500 K": 179, "700 K": 139}, "D3(BJ)_dispersion's_part_of_PBE0's_value_kJ_per_mol": 16.0}, "the_broken_bond_in_PBE0-D3(BJ)": {"ligand": "SMe", "distances_Å": {"Sn–S": 2.393}, "bond_order": 0.88, "relaxed_force_constant_N_per_m": 190, "ligand's_intrinsic_charge_e": -0.22, "ligand's_Bader_charge_e": -0.4, "electronic_energy_to_part_the_unrelaxed_fragments_kJ_per_mol": 286, "their_relaxation_afterwards_kJ_per_mol": {"the rest": -8, "the ligand": -2}}, "ceilings_on_the_rate": {"method": "A rough ceiling, as no path was searched: the equilibrium constant, times the rate at which the two products would rejoin if every collision of hard spheres 5 Å across did so, and at most kT/h. A barrier to rejoining, a change of spin or the need to line up makes the real rate lower, perhaps by powers of ten. It's the forward rate alone, in the high-pressure limit, so a small molecule at a reactor's pressure can be far slower, and a surface far faster. The rates aren't checked against measurements, and an error of 10 kJ/mol changes one 8-fold at 300 °C. The methods share their entropies, whose error can be tenfold too, and isn't in the spread.", "200 °C": {"log10_of_the_rate_per_s": {"ωB97M-V": -10.6, "PBE0-D3(BJ)": -9.6, "r²SCAN-D4": -8.3, "ωB97M(2)": -11.3, "CCSD(T)": -10.7}, "spread_across_methods_in_powers_of_ten": 3.0, "in_ωB97M-V": {"set_by": "the products' parting", "ΔH_kJ_per_mol": 272, "log10_of_the_prefactor_of_exp(−ΔH/RT)_per_s": 19.5}}, "300 °C": {"log10_of_the_rate_per_s": {"ωB97M-V": -5.3, "PBE0-D3(BJ)": -4.4, "r²SCAN-D4": -3.4, "ωB97M(2)": -5.8, "CCSD(T)": -5.3}, "spread_across_methods_in_powers_of_ten": 2.5, "in_ωB97M-V": {"set_by": "the products' parting", "ΔH_kJ_per_mol": 271, "log10_of_the_prefactor_of_exp(−ΔH/RT)_per_s": 19.5}}, "400 °C": {"log10_of_the_rate_per_s": {"ωB97M-V": -1.5, "PBE0-D3(BJ)": -0.8, "r²SCAN-D4": 0.1, "ωB97M(2)": -2.0, "CCSD(T)": -1.6}, "spread_across_methods_in_powers_of_ten": 2.1, "in_ωB97M-V": {"set_by": "the products' parting", "ΔH_kJ_per_mol": 270, "log10_of_the_prefactor_of_exp(−ΔH/RT)_per_s": 19.4}}}, "species": [{"species": "Sn(SMe)4", "name": "tetrakis(methanethiolato)tin", "formula": "C4H12S4Sn", "spin": "singlet", "starts_relaxed": {"by the learned potential": 32, "by DFT, until clearly higher": 3}, "in_PBE0-D3(BJ)": {"bonds_to_the_centre": [{"ligand": "SMe", "count": 4, "distances_Å": {"Sn–S": 2.393}, "bond_order": 0.88, "relaxed_force_constant_N_per_m": 190, "ligand's_intrinsic_charge_e": -0.22}], "angles_degrees": {"S–Sn–S": [106, 110, 111]}, "centre's_charge_e": {"intrinsic": 0.89, "Bader": 1.59}, "dipole_moment_D": 0.01, "highest_filled_level_eV": -6.95, "orbital_gap_eV": 5.46, "zero_point_energy_kJ_per_mol": 410.7, "entropy_at_298_K_J_per_mol_K": 548, "strongest_harmonic_infrared_bands_[cm⁻¹,km/mol]": [[369, 141], [974, 47], [1465, 22], [1478, 43], [3062, 72]], "atoms_Å": "Sn 0.000 0.000 0.000; C -1.911 -1.135 2.288; S -0.122 -1.309 2.000; H -2.135 -1.712 3.185; H -2.182 -0.094 2.457; H -2.485 -1.535 1.454; C 2.108 1.011 -2.172; S 2.282 -0.068 -0.716; H 1.432 0.574 -2.905; H 1.753 2.000 -1.886; H 3.101 1.100 -2.608; C -0.773 -2.565 -1.728; S -1.468 -0.884 -1.670; H -0.846 -3.054 -0.757; H -1.369 -3.118 -2.452; H 0.265 -2.549 -2.056; C 0.572 2.686 1.624; S -0.696 2.256 0.390; H 1.573 2.590 1.207; H 0.395 3.726 1.895; H 0.480 2.064 2.512"}}, {"species": "Sn(SMe)3", "name": "tris(methanethiolato)tin", "formula": "C3H9S3Sn", "spin": "doublet", "⟨S²⟩_in_ωB97M-V": 0.757, "starts_relaxed": {"by the learned potential": 32, "by DFT, until clearly higher": 3}, "in_PBE0-D3(BJ)": {"bonds_to_the_centre": [{"ligand": "SMe", "count": 2, "distances_Å": {"Sn–S": 2.421}, "bond_order": 0.97, "relaxed_force_constant_N_per_m": 166, "ligand's_intrinsic_charge_e": -0.19}, {"ligand": "SMe", "count": 1, "distances_Å": {"Sn–S": 2.441}, "bond_order": 0.89, "relaxed_force_constant_N_per_m": 149, "ligand's_intrinsic_charge_e": -0.23}], "angles_degrees": {"S–Sn–S": [103, 106]}, "centre's_charge_e": {"intrinsic": 0.62, "Bader": 1.16}, "centre's_intrinsic_spin_population": 0.53, "dipole_moment_D": 1.3, "highest_filled_level_eV": -6.02, "orbital_gap_eV": 2.32, "zero_point_energy_kJ_per_mol": 306.5, "entropy_at_298_K_J_per_mol_K": 489, "strongest_harmonic_infrared_bands_[cm⁻¹,km/mol]": [[344, 83], [964, 28], [1344, 18], [1478, 19], [3059, 60]], "atoms_Å": "Sn 0.000 0.000 0.000; C -0.259 -1.151 -3.038; S 0.213 -1.919 -1.460; H -0.510 -1.967 -3.715; H -1.129 -0.505 -2.919; H 0.569 -0.585 -3.460; C -0.841 0.405 3.121; S -0.137 -0.996 2.202; H -0.073 1.136 3.366; H -1.645 0.882 2.561; H -1.245 -0.006 4.045; C -3.205 -0.520 -0.183; S -2.194 0.968 -0.456; H -2.930 -1.314 -0.876; H -4.239 -0.227 -0.364; H -3.106 -0.880 0.839"}}, {"species": "SMe", "name": "methanethiyl radical", "formula": "CH3S", "smiles": "C[S]", "spin": "doublet", "⟨S²⟩_in_ωB97M-V": 0.753}], "run_times": ["search over shapes, conformers and spins, with the learned potential OrbMol-v2, 3 runs (5 to 21 atoms): 11 to 144 s each on 4 vCPUs (AMD EPYC, Intel Xeon).", "PBE0-D3(BJ) relaxations and vibrations, in the DFT code, 2 runs (16 to 21 atoms): 639 to 736 s each on 8 vCPUs (AMD EPYC).", "single points in four functionals, with PBE0's charges and bond orders, in the DFT code, 2 runs (16 to 21 atoms): 115 to 200 s each on 8 vCPUs (AMD EPYC).", "PBE0-D3(BJ) relaxations and vibrations, in the DFT code (5 atoms): 32 s on 4 vCPUs (AMD EPYC).", "single points in four functionals, with PBE0's charges and bond orders, in the DFT code (5 atoms): 24 s on 4 vCPUs (AMD EPYC).", "PBE0 single points without and with spin–orbit coupling, in the DFT code, 2 runs (16 to 21 atoms): 37 to 105 s each on 8 vCPUs (AMD EPYC).", "CCSD(T) in a triple-zeta basis, and MP2 in a quadruple-zeta one, in the DFT code (21 atoms): 21 s on one H200.", "CCSD(T) in a triple-zeta basis, and MP2 in a quadruple-zeta one, in the DFT code, in which at least one calculation stopped for want of memory (16 atoms): 220 s on 16 vCPUs (AMD EPYC).", "CCSD(T) in a triple-zeta basis, and MP2 in a quadruple-zeta one, in the DFT code (16 atoms): 852 s on 32 vCPUs (Intel Xeon).", "PBE0 single points without and with spin–orbit coupling, in the DFT code (5 atoms): 11 s on 4 vCPUs (AMD EPYC).", "CCSD(T) in a triple-zeta basis, and MP2 in a quadruple-zeta one, in the DFT code (5 atoms): 15 s on 4 vCPUs (AMD EPYC).", "PBE0-D3(BJ) single points of the two unrelaxed fragments, in the DFT code (16 atoms): 18 s on 8 vCPUs (AMD EPYC)."]}